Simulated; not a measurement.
{"formula": "Mn4FeO8", "space_group": "C2/m", "property": "band gap", "method": {"name": "HSE06, without phonons or spin–orbit coupling", "program": "dft", "known_error": "In our tests on 44 magnetic insulators of 3d metals, HSE06 missed the measured gap, mostly an edge of absorption, by 0.7 eV on average, and was usually too wide."}, "notes": ["The least direct gap is taken within one spin.", "HSE06 can hold up moments and open a false gap in a compound that is really a metal, as many with one d electron or a mixed valence are.", "Coordinates of k are in the reciprocal axes of the conventional cell.", "The remaining notes are on the crystal's structure and ground state.", "r²SCAN+U can choose the wrong magnetic order, or give one to a crystal that really has none."], "values": {"band_gap_eV": 1.46, "gap_type": "indirect", "valence_top_at": "Γ", "conduction_bottom_at": "zone-boundary point k = (0.5, 0.5, −0.5)", "least_direct_gap_eV": 1.93, "least_direct_gap_at": "Γ", "sizes_of_the_largest_moments_within_atomic_spheres_μB": {"Mn": 4.2, "Fe": 3.99, "O": 0.13}}, "structure": {"cell": {"a": 10.406, "b": 5.741, "c": 6.092, "beta": 123.7}, "sites": [["Mn", "2a", 0, 0, 0], ["Mn", "2d", 0, 0.5, 0.5], ["Mn", "4e", 0.25, 0.25, 0], ["Fe", "2b", 0, 0.5, 0], ["O", "4i", 0.2588, 0, 0.2154], ["O", "4i", 0.2644, 0, 0.809], ["O", "8j", 0.0288, 0.2463, 0.8051]], "relaxed_in": "r²SCAN+U (U = 1.7 eV on Mn and 2.5 eV on Fe)", "starting_structure": "a calculated one from the Materials Project"}, "ground_state": {"method": "r²SCAN+U", "program": "dft", "energy_above_hull_meV_per_atom": 92, "band_gap_eV": 0.34, "magnetic_order": "ferrimagnetic"}, "notes_on_the_results": {"notes": ["Both edges belong to the majority spin."]}, "run_times": {"this_property": ["HSE06 single point with band energies (13 atoms, 48 k-points, bands at 6 k-points, spin-polarised): 25 s on 16 vCPUs (AMD EPYC)."]}}